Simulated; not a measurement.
{"formula": "Ag2TiV2S6", "space_group": "C2/m", "property": "orbital make-up of the electronic states", "method": {"name": "r²SCAN, with Löwdin's projections of the states", "program": "our DFT code", "known_error": "In our tests on 61 crystals, our DFT code and VASP agreed within 0.05 eV on a centre and 1 point on a share nine times in ten, but another choice of orbitals often changes a share by 10 to 60% of itself, and typically moves a centre by 0.1 eV, or by 0.3 for an early metal's d and 0.7 for a metal's p."}, "notes": ["Our DFT code projects the states on free atoms' orbitals, made orthogonal by Löwdin's method, and our own script averages over energy, so counts and shares are approximate.", "A shell's centre is the mean energy of the middle 80% of its filled states, over all its element's atoms, and its marks are the means around their 10% and 90% points. Its count includes its share of the bonds, so a formally empty shell has one too.", "The shares of the highest filled and the lowest empty state are means over any states that are degenerate with them. Those within 0.3 eV can differ, since a flatter band nearby can outweigh that state.", "The rest of the states lies in shells that aren't named, such as most elements' outer s, or in no orbital, as between the atoms. Most metals' empty p shells aren't projected on, so their neighbours' counts and shares take in part of that weight.", "The remaining notes are on the crystal's structure and ground state.", "r²SCAN can choose the wrong magnetic order, or give one to a crystal that really has none."], "caution": "The crystal's structure or ground state is in some doubt; see the notes after the results.", "structure": {"cell": {"a": 5.962, "b": 10.366, "c": 7.659, "beta": 105.99}, "sites": [["Ag", "4g", 0, 0.1748, 0], ["Ti", "2c", 0, 0, 0.5], ["V", "4h", 0, 0.3536, 0.5], ["S", "4i", 0.403, 0, 0.6985], ["S", "8j", 0.0985, 0.1714, 0.3198]], "relaxed_in": "r²SCAN", "starting_structure": "a calculated one from the Alexandria database"}, "values": {"filled_shells": {"Ag 4d": {"electrons_per_atom": 9.8, "centre_eV": -4.12, "lower_mark_eV": -5.5, "upper_mark_eV": -2.8}, "Ti 3d": {"electrons_per_atom": 2.6, "centre_eV": -3.5, "lower_mark_eV": null, "upper_mark_eV": -1.1}, "V 3d": {"electrons_per_atom": 3.7, "centre_eV": -2.2, "lower_mark_eV": -5.9, "upper_mark_eV": -0.3}, "S 3p": {"electrons_per_atom": 4.7, "centre_eV": -3.55, "lower_mark_eV": -5.7, "upper_mark_eV": -1.7}}, "shares_within_0.3_eV_of_the_valence_band_top_percent": {"V 3d": 72, "S 3p": 20, "Ti 3d": 4, "Ag 4d": 1, "the rest": 3}, "shares_within_0.3_eV_of_the_conduction_band_bottom_percent": {"V 3d": 57, "S 3p": 33, "Ti 3d": 3, "Ag 4d": 1, "the rest": 6}, "shares_of_the_highest_filled_state_percent": {"V 3d": 65, "S 3p": 30, "Ag 4d": 1, "the rest": 3}, "shares_of_the_lowest_empty_state_percent": {"S 3p": 54, "V 3d": 45, "Ag 4d": 1, "the rest": 1}}, "ground_state": {"method": "r²SCAN", "program": "our DFT code", "energy_above_hull_meV_per_atom": 20, "magnetic_order": "antiferromagnetic", "kind_of_order_is_decided_in_this_method": false}, "notes_on_the_results": {"notes": ["Part of Ti 3d lies far down, among the s bands, which pull its lower mark down to −8.4 eV, so that isn't given as a value.", "Energies are from the valence-band top, and states are counted down to −12 eV, or −17 for Ti 3d, V 3d and S 3p. A shell may have gaps between its marks, so its centre is a mean and needn't be a level. Weight in a distant band can pull a mark far out, and the centre too.", "The remaining notes are on the crystal's structure and ground state.", "The magnetic order is undecided, since the lowest states are too close to rank with confidence.", "Calculated moments can open a gap as narrow as this crystal's in one that is really a metal, as r²SCAN's do in TaSe₂, though a real gap may also be wider."]}, "run_times": {"this_property": ["Our DFT code, r²SCAN single point with density of states (22 atoms, 108 k-points, 484-point k-mesh for the density of states, spin-polarised): 2.7 min on 16 vCPUs (AMD EPYC)."]}}